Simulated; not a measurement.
{"formula": "Ba2FeSnO6", "space_group": "P4/mmm", "property": "magnetic ground state among collinear orders", "method": {"name": "r²SCAN+U (U = 2.5 eV on Fe)", "program": "dft", "known_error": "On oxides and halides with a U in our tests, it told rightly whether a magnet has a net moment or is an antiferromagnet in 158 of 184, missed measured ordered moments by 0.3 μB on average, and gave an order to 10 of 11 that really have none. Its competing phases and elements may have used any of our builds. Put on one zero, their energies agreed within 0.13 meV per atom in nine of ten, but about one magnetic run in fifty ended in another state."}, "notes": ["The moments are spins alone, and a site's is that within a sphere whose radius is about 0.4 of its atom's shortest bond.", "The values with spin–orbit coupling rest on a further run, with no atom moved and the spins started along c. All the others leave it out.", "The polarisation is averaged over about 0.1 eV."], "caution": "Some of these results are doubtful; see the notes after them.", "values": {"magnetic_order": "ferromagnetic", "kind_of_order_is_decided_in_this_method": false, "net_moment_μB_per_formula_unit": 4.0, "magnetisation_T": 0.35, "site_moments_μB": {"Fe": 3.56}, "spin_polarisation_at_fermi_level_percent": 100, "whole_band_gap_of_the_insulating_spin_eV": 1.43, "with_spin_orbit": {"sizes_of_spin_moments_μB": {"Fe": 3.56}, "net_spin_moment_μB_per_formula_unit": 4.0}, "without_it_on_the_same_k_points": {"sizes_of_spin_moments_μB": {"Fe": 3.57}, "net_spin_moment_μB_per_formula_unit": 4.0}, "list_of_orders": [{"order": "parallel spins", "energy_meV_per_magnetic_atom": 0}, {"order": "spins opposed in none of the Fe–Fe pairs at 4.07 Å and all at 8.04 Å", "energy_meV_per_magnetic_atom": 4.1}, {"order": "spins opposed in 1/4 of the Fe–Fe pairs at 4.07 Å and none at 8.04 Å", "energy_meV_per_magnetic_atom": 9.8}, {"order": "spins opposed in half of the Fe–Fe pairs at 4.07 Å and all at 8.04 Å", "energy_meV_per_magnetic_atom": 89}, {"order": "spins opposed in all of the Fe–Fe pairs at 4.07 Å and all at 8.04 Å", "energy_meV_per_magnetic_atom": 232}]}, "structure": {"cell": {"a": 4.067, "c": 8.042}, "sites": [["Ba", "2g", 0, 0, 0.2382], ["Fe", "1c", 0.5, 0.5, 0], ["Sn", "1d", 0.5, 0.5, 0.5], ["O", "2e", 0, 0.5, 0.5], ["O", "2f", 0, 0.5, 0], ["O", "2h", 0.5, 0.5, 0.2389]], "relaxed_in": "r²SCAN+U (U = 2.5 eV on Fe)", "starting_structure": "a calculated one, made by putting other elements into a structure from the Materials Project or the Crystallography Open Database and relaxing it with the learned potential PET-OMat"}, "ground_state": {"method": "r²SCAN+U", "program": "dft", "energy_above_hull_meV_per_atom": 41}, "notes_on_the_results": {"notes": ["By their coarse meshes of k-points, the list's energies can be several meV off.", "The magnetic order is undecided, since the lowest states are too close to rank with confidence. One of them has opposed spins and no net moment, and the values are for another. The pairs that O bridges at over 140° are Fe–O–Fe at 4.07 Å (180°).", "This is the lowest state found from eight collinear starts. The list's distances and energies, per Fe, are from rougher runs with fewer k-points, on the structure relaxed from parallel spins. With the full k-points, and relaxed only where that promised a gain, the best other state lies 2.8 meV per Fe higher. The list leaves out further states, from +91 up.", "The Fe ions lie on a symmetry axis and, by a rough count from the net moment, may have their d level partly filled, and no run started from a Jahn–Teller distortion that alternates from ion to ion. So r²SCAN+U could have missed a gap that needs such a distortion, or an order of the orbitals or charges.", "The electrons with a U may settle in several states, and this is the lowest that a search found in this cell.", "It is a half-metal, with its gap in the minority spin.", "The crystal comes out as a metal with its U, which suits insulators: a U favours moments, and an order of charges or orbitals that would open a gap can be missed."]}}